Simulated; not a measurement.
{"formula": "Cu2HgSnSe4", "space_group": "I-42m", "property": "phonon-limited electrical resistivity", "method": {"name": "An attempt at harmonic phonons and their coupling to the electrons by linear response in r²SCAN, without spin–orbit coupling", "program": "dft", "known_error": "In our tests, several metals that have been made had an imaginary phonon in PBEsol, and of the 48 that didn't, three had one in r²SCAN."}, "notes": ["The remaining notes are on the crystal's structure and ground state.", "r²SCAN puts Cu's and Ag's filled d levels too high, so such a compound's gap is typically 0.6 to 1.1 eV too narrow, and can close."], "values": {"resistivity_300K_microohm_cm": null}, "structure": {"cell": {"a": 5.864, "c": 11.482}, "sites": [["Cu", "4d", 0, 0.5, 0.25], ["Hg", "2a", 0, 0, 0], ["Sn", "2b", 0, 0, 0.5], ["Se", "8i", 0.2425, 0.2425, 0.3582]], "relaxed_in": "r²SCAN", "starting_structure": "a measured one from the Crystallography Open Database"}, "ground_state": {"method": "r²SCAN", "program": "dft", "energy_above_hull_meV_per_atom": 0, "magnetic_order": "none"}, "notes_on_the_results": {"notes": ["No value is given. Its phonons are real at the calculated wavevectors but come out imaginary between them, as they do in a crystal that is nearly unstable, or on a mesh that is too coarse. One such is 1.6i meV, at q = (0.08, 0, 0) in the reciprocal axes of the cell that is given, which may be a real instability or the interpolation's fault. There were 2 runs, in which the phonons' mesh, the k-points and the Fermi surface's mesh stood for supercells of the following widths. At 11, 34 and 92 Å, some phonons came out imaginary between the calculated wavevectors. At 16, 33 and 98 Å, the run couldn't be completed. Spin–orbit coupling is left out, which may matter with Hg."]}, "run_times": {"this_property": ["r²SCAN single point, 2 runs (8 atoms): 10 s (75 k-points) and 23 s (432 k-points) on 4 vCPUs (AMD EPYC).", "r²SCAN relaxation (8 atoms, 200 k-points, 2 steps): 18 s on 4 vCPUs (AMD EPYC).", "r²SCAN DFPT electron–phonon coupling with its ground state, Boltzmann resistivity and Eliashberg equations, stopped early after an imaginary phonon (8 atoms, 243 k-points, 9-point q-mesh): 1.8 h on 60 vCPUs (Intel Xeon).", "r²SCAN DFPT electron–phonon coupling with its ground state, Boltzmann resistivity and Eliashberg equations, stopped by an error (8 atoms, 128 k-points, 16-point q-mesh): 2.2 h on 60 vCPUs (Intel Xeon).", "Together these used 241 vCPU-hours."]}}